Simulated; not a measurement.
{"formula": "NiPtGa4", "space_group": "P4/mmm", "property": "orbital make-up of the electronic states", "method": {"name": "r²SCAN, with Löwdin's projections of the states", "program": "our DFT code", "known_error": "In our tests on 61 crystals, our DFT code and VASP agreed within 0.05 eV on a centre and 1 point on a share nine times in ten, but another choice of orbitals often changes a share by 10 to 60% of itself, and typically moves a centre by 0.1 eV, or by 0.3 for an early metal's d and 0.7 for a metal's p."}, "notes": ["Our DFT code projects the states on free atoms' orbitals, made orthogonal by Löwdin's method, and our own script averages over energy, so counts and shares are approximate.", "A shell's centre is the mean energy of the middle 80% of its filled states, over all its element's atoms, and its marks are the means around their 10% and 90% points. Its count includes its share of the bonds, so a formally empty shell has one too.", "Energies are from the Fermi level, and states are counted down to −12 eV, or −17 for Ga 4s and Ga 4p. A shell may have gaps between its marks, so its centre is a mean and needn't be a level. Weight in a distant band can pull a mark far out, and the centre too.", "Densities of states are of both spins, and are converged to about 5%, except beside narrow peaks and in dips. Those at the Fermi level are averaged over about 0.1 eV, so beside a steep edge they take in its tail.", "The rest of the states lies in shells that aren't named, such as most elements' outer s, or in no orbital, as between the atoms. Most metals' empty p shells aren't projected on, so their neighbours' counts and shares take in part of that weight.", "These states are calculated without spin–orbit coupling, which would split Pt 5d."], "structure": {"cell": {"a": 4.053, "c": 5.883}, "sites": [["Ni", "1a", 0, 0, 0], ["Pt", "1d", 0.5, 0.5, 0.5], ["Ga", "4i", 0, 0.5, 0.2313]], "relaxed_in": "r²SCAN", "starting_structure": "a calculated one from the Alexandria database"}, "values": {"filled_shells": {"Ni 3d": {"electrons_per_atom": 8.9, "centre_eV": -2.21, "lower_mark_eV": -3.5, "upper_mark_eV": -1.1}, "Pt 5d": {"electrons_per_atom": 8.9, "centre_eV": -3.99, "lower_mark_eV": -6.0, "upper_mark_eV": -2.2}, "Ga 4s": {"electrons_per_atom": 1.1, "centre_eV": -6.78, "lower_mark_eV": -9.9, "upper_mark_eV": -2.2}, "Ga 4p": {"electrons_per_atom": 2.0, "centre_eV": -3.94, "lower_mark_eV": -8.6, "upper_mark_eV": -0.6}}, "states_at_the_fermi_level_per_eV_per_atom": 0.37, "mean_states_per_eV_per_atom_in_ranges_from_the_fermi_level": {"−1.5 to 0 eV": 0.44, "−0.3 to 0 eV": 0.39, "0 to 0.3 eV": 0.36, "0 to 1.5 eV": 0.29}, "shares_at_the_fermi_level_percent": {"Ga 4p": 57, "Ni 3d": 17, "Pt 5d": 10, "Ga 4s": 10, "the rest": 6}, "states_at_the_fermi_level_per_eV_per_atom_of_its_element": {"Ni 3d": 0.38, "Pt 5d": 0.22, "Ga 4s": 0.054, "Ga 4p": 0.31}}, "ground_state": {"method": "r²SCAN", "program": "our DFT code", "energy_above_hull_meV_per_atom": 28, "magnetic_order": "none"}, "notes_on_the_results": {"notes": ["Within 1.5 eV of the Fermi level the density of states, per eV and atom and averaged over about 0.1 eV, is highest (0.52) at −0.95 eV. Within 1.5 eV of the Fermi level it is lowest (0.18) at the upper end of that range."]}, "run_times": {"this_property": ["Our DFT code, r²SCAN single point with density of states (6 atoms, 486 k-points, 2,816-point k-mesh for the density of states): 25 s on 4 vCPUs (AMD EPYC)."]}}